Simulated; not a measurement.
{"formula": "TaO2", "space_group": "I4_1/amd", "property": "optical response and colour of a metal", "method": {"name": "r²SCAN", "program": "dft", "known_error": "In our tests on 21 metals, its reflectance near 633 nm missed the measured one by 4 percentage points in the median, but by 19 to 28 in copper, TiN and AuAl₂, and in an earlier test by 38 in VN."}, "notes": ["The spectrum is that of independent particles, without local fields or spin–orbit coupling. The free electrons' damping isn't calculated, but taken as 0.1 eV. The transitions between bands are smeared by 0.1 eV, and their lifetimes, which would smooth peaks and dips, are left out.", "A reflectance is a flat surface's at normal incidence, and the colour is that of its mirror reflection in daylight. They and ε are means over polarisations. The film is free-standing and has that mean ε, and the sunlight is AM1.5G. The sphere is far smaller than the wavelength, and a value for a range is a mean over photon energy.", "The lowest plasmon is taken as the first energy at which ε₁ rises through zero with an ε₂ under 2, or under 5 if that zero is sharp. The strongest peak of energy loss can lie far higher."], "values": {"unscreened_plasma_energy_of_free_electrons_eV": 5.31, "least_unscreened_plasma_energy_over_polarisations_eV": 2.27, "polarisation_of_plasmon_and_onset": "across c", "lowest_plasmon_eV": 2.88, "interband_onset_eV": null, "width_of_clear_window_above_plasmon_eV": 1.65, "reflectance_percent": {"450 nm": 39, "550 nm": 71, "633 nm": 69, "650 nm": 69}, "permittivity_at_633_nm": {"ε1": 0.76, "ε2": 1.6}, "interband_ε2": {"0.5 eV": 3.3, "0.75 eV": 1.1, "1 eV": 0.56, "1.25 eV": 0.35, "1.5 eV": 0.3, "2 eV": 1.5, "3 eV": 4.6, "5 eV": 2.2}, "colour_CIELAB": {"L*": 86, "a*": -10, "b*": 27, "C*": 29}, "sunlight_absorbed_by_an_opaque_piece_percent": 36, "daylight_through_a_10_nm_film_percent": 69, "width_of_hyperbolic_range_eV": 1.47, "absorption_of_a_small_sphere_in_water_um2_per_um3": {"400 to 700 nm": 49, "700 to 1350 nm": 1.8}, "mean_interband_ε2_from_800_to_2500_nm": 0.86}, "structure": {"origin_choice": 2, "cell": {"a": 4.012, "c": 8.752}, "sites": [["Ta", "4a", 0, 0.75, 0.125], ["O", "8e", 0, 0.25, 0.12]], "relaxed_in": "r²SCAN", "starting_structure": "a calculated one from the Alexandria database"}, "ground_state": {"method": "r²SCAN", "program": "dft", "energy_above_hull_meV_per_atom": 113, "magnetic_order": "none"}, "notes_on_the_results": {"notes": ["The free electrons' plasma energy is 5.31 eV (6.3 across c and 2.3 along c). The plasmon is given for light polarised across c, where the crystal conducts best. With the transitions between bands, the lowest plasmon lies at 2.88 eV, where that polarisation's ε₁ rises through zero and ε₂, with the free electrons' part, is 0.67. By axis, the lowest plasmons are: 2.88 eV across c and 0.76 eV along c.", "Up to 8 eV, the mean ε₂ of the transitions between bands has local peaks of 4.8 at 2.9 eV and 5.1 at 6.2 eV. For light polarised across c, the ε₂ of the transitions between bands is already over 1 at 0.3 eV, the lowest energy that is looked at, so no onset is given. But it falls under 1 higher up. Counting only energies below 5 eV, it stays there longest from 0.85 eV, and that stretch ends at 4.53 eV. It stays under 1 from the plasmon up to 4.53 eV, which is a clear window of 1.65 eV.", "At 633 nm, by axis, ε is −6.1 + 1.4i across c and 14 + 2.1i along c. Depending on the polarisation, it reflects 86% across c and 34% along c, a contrast of 51 points by the unrounded values.", "Between 0.5 and 5 eV, a small sphere of it in water absorbs with its most prominent peak at 2.27 eV, where its cross-section for each volume is 252 μm² per μm³ and ε is −3.4 + 0.64i for the polarisation that absorbs most. The sphere's plasmon needs ε₁ near −3.5 and a small ε₂.", "From 0.83 eV to 2.30 eV the crystal is hyperbolic: ε₁ is negative for one polarisation and positive for another, and in both larger in size than ε₂. The loss matters least at 1.38 eV, where ε is −17 + 1.8i across c and 7.5 + 0.49i along c. Its lower end is set by the positive ε₁, and just beyond it ε is 1.3 + 1.5i along c. Its upper end is set by the positive ε₁, and just beyond it ε is 11 + 11i along c.", "The remaining notes are on the crystal's structure and ground state.", "Another structure of this formula, in space group I4_1/a, lies 73 meV per atom below the crystal."]}, "run_times": {"this_property": ["r²SCAN single point with independent-particle optics (6 atoms, 864 k-points, 34 empty bands): 4.5 min on 4 vCPUs (AMD EPYC)."]}}